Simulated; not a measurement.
{"formula": "CaFe2O2(PO4)2", "space_group": "Fddd", "property": "orbital make-up of the electronic states", "method": {"name": "r²SCAN+U (U = 2.5 eV on Fe), with Löwdin's projections of the states", "program": "our DFT code", "known_error": "In our tests on eleven compounds of Cr to Ni, VASP's U, which acts on other orbitals than our DFT code's, gave the d states 1 to 9 points more of the valence edge, in one made the lowest empty state another band's, and moved the d states' centre up by up to 0.4 eV and the anion's p down by up to 0.6 in the five where those were compared, while another choice of orbitals often changes a share by 10 to 60% of itself."}, "notes": ["Our DFT code projects the states on free atoms' orbitals, made orthogonal by Löwdin's method, and our own script averages over energy, so counts and shares are approximate.", "A shell's centre is the mean energy of the middle 80% of its filled states, over all its element's atoms, and its marks are the means around their 10% and 90% points. Its count includes its share of the bonds, so a formally empty shell has one too.", "What a shell has below the lowest energy that is counted, as in the 2s bands of N, O and F, is left out, so its count can be short.", "Energies are from the Fermi level, and states are counted down to −12 eV. A shell may have gaps between its marks, so its centre is a mean and needn't be a level. Weight in a distant band can pull a mark far out, and the centre too.", "The U lowers the filled states of the shell that it acts on and raises the empty ones, so these figures depend on its size.", "Densities of states are of both spins, and are converged to about 5%, except beside narrow peaks and in dips. Those at the Fermi level are averaged over about 0.1 eV, so beside a steep edge they take in its tail.", "The rest of the states lies in shells that aren't named, such as most elements' outer s, or in no orbital, as between the atoms. Most metals' empty p shells aren't projected on, so their neighbours' counts and shares take in part of that weight.", "The empty d shell of Ca is projected on for the shares, and not for the counts.", "The d shell of Ca is wide enough to take in part of the neighbours' states, so its weight at the Fermi level can be too high.", "The remaining notes are on the crystal's structure and ground state.", "r²SCAN+U can choose the wrong magnetic order, or give one to a crystal that really has none."], "caution": "The crystal's structure or ground state is in some doubt; see the notes after the results.", "values": {"filled_shells": {"Fe 3d": {"electrons_per_atom": 5.6, "centre_eV": -6.22, "lower_mark_eV": -7.8, "upper_mark_eV": -2.5}, "P 3p": {"electrons_per_atom": 1.0, "centre_eV": -5.73, "lower_mark_eV": -7.3, "upper_mark_eV": -3.2}, "O 2p": {"electrons_per_atom": 5.0, "centre_eV": -3.34, "lower_mark_eV": -6.9, "upper_mark_eV": -1.1}}, "states_at_the_fermi_level_per_eV_per_atom": 0.031, "mean_states_per_eV_per_atom_in_ranges_from_the_fermi_level": {"−1.5 to 0 eV": 0.52, "−0.3 to 0 eV": 0.05, "0 to 0.3 eV": 0.058, "0 to 1.5 eV": 0.095}, "shares_at_the_fermi_level_percent": {"O 2p": 78, "Fe 3d": 17, "the rest": 4}, "states_at_the_fermi_level_per_eV_per_atom_of_its_element": {"Ca 3d": 0.001, "Fe 3d": 0.039, "P 3p": 0.0, "O 2p": 0.036}}, "structure": {"origin_choice": 2, "cell": {"a": 7.266, "b": 11.534, "c": 15.581}, "sites": [["Ca", "8a", 0.125, 0.125, 0.125], ["Fe", "16d", 0.5, 0.5, 0.5], ["P", "16g", 0.125, 0.125, 0.3323], ["O", "16g", 0.125, 0.125, 0.5495], ["O", "32h", 0.0443, 0.3675, 0.5242], ["O", "32h", 0.109, 0.0178, 0.859]], "relaxed_in": "r²SCAN+U (U = 2.5 eV on Fe)", "starting_structure": "a calculated one from the Alexandria database"}, "ground_state": {"method": "r²SCAN+U", "program": "our DFT code", "energy_above_hull_meV_per_atom": 118, "magnetic_order": "ferromagnetic", "kind_of_order_is_decided_in_this_method": false}, "notes_on_the_results": {"notes": ["Within 1.5 eV of the Fermi level the density of states, per eV and atom and averaged over about 0.1 eV, is highest (1.06) at −1.10 eV. It stays above half of that from −2.12 to −0.78 eV, which reaches beyond those 1.5 eV. Within 1.5 eV of the Fermi level it is lowest (0.018) at +1.35 eV.", "The remaining notes are on the crystal's structure and ground state.", "Started from a learned potential's guess instead, DFT relaxes the crystal into another form, with space group Fddd and 11.07 Å³ per atom, which is 65 meV per atom lower, and which the energy above the hull doesn't count.", "The magnetic order is undecided, since the lowest states are too close to rank with confidence.", "The gap depends on the order: in r²SCAN+U and on the same k-points, another state, with opposed spins and no net moment, has a gap of 0.45 eV.", "The electrons with a U may settle in several states, and this is the lowest that a search found in this cell.", "The crystal comes out as a metal with its U, which suits insulators: a U favours moments, and an order of charges or orbitals that would open a gap can be missed."]}, "run_times": {"this_property": ["Our DFT code, r²SCAN+U single point with density of states, 2 runs (30 atoms, 6×6×6 k-mesh, 12×12×12 k-mesh for the density of states, spin-polarised): 3.8 to 18 min each on 16 vCPUs (AMD EPYC).", "Of these, the runs added for the analysis of the shells (methods run: r²SCAN+U) used 4.7 vCPU-hours.", "Of these, the runs added for the analysis of the Fermi level (methods run: r²SCAN+U) used 60 vCPU-minutes.", "A calculation may also rest on runs that weren't added for it."]}}